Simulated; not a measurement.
{"formula": "Ti2CoIr2PdAl2", "space_group": "P-4m2", "property": "magnetic ordering temperature, exchange couplings and magnons", "method": {"name": "r²SCAN linear response, with a classical Monte Carlo", "program": "The DFT code and UppASD 6.0.2"}, "notes": ["The spins are turned slightly, with all the electrons free to relax, and the energy is mapped on E = −Σ J e·e over pairs of unit vectors, so a positive J favours parallel spins.", "The Curie–Weiss temperature is much rougher than an ordering temperature, and can have the wrong sign where couplings compete.", "A coupling's neighbours are the number of such pairs that an atom of its first site has, on average.", "The values leave out spin–orbit coupling.", "The remaining notes are on the crystal's structure and ground state.", "r²SCAN puts the magnetic metals Cr, Fe and Co too low in energy beside many of their compounds, so one that has been made can seem unstable, most of all where that element is among its competing phases.", "r²SCAN can give a metal moments that are too large, or that the real one lacks, and can choose the wrong order."], "caution": "Some of these results are doubtful; see the notes after them.", "values": {"neel_temperature_K": 329, "mean_field_temperature_K": 431, "curie_weiss_temperature_K": 379, "model_keeps_the_order": true, "magnon_bandwidth_meV": 269, "fastest_magnon_speed_km_per_s": 19, "mean_spins_with_what_they_induce_μB": {"Co": 1.59}, "chief_couplings": [{"pair": "Co–Co", "distance_Å": 4.27, "neighbours": 4, "spins": "opposed", "J_meV": -1.4}, {"pair": "Co–Co", "distance_Å": 6.04, "neighbours": 4, "spins": "parallel", "J_meV": 17.1}, {"pair": "Co–Co", "distance_Å": 6.16, "neighbours": 2, "spins": "parallel", "J_meV": 17.3}, {"pair": "Co–Co", "distance_Å": 7.49, "neighbours": 8, "spins": "opposed", "J_meV": -0.43}, {"pair": "Co–Co", "distance_Å": 8.63, "neighbours": 8, "spins": "parallel", "J_meV": 0.24}]}, "structure": {"cell": {"a": 4.272, "c": 6.155}, "sites": [["Ti", "2g", 0, 0.5, 0.2403], ["Co", "1a", 0, 0, 0], ["Ir", "1b", 0.5, 0.5, 0], ["Ir", "1d", 0, 0, 0.5], ["Pd", "1c", 0.5, 0.5, 0.5], ["Al", "2g", 0, 0.5, 0.7553]], "relaxed_in": "r²SCAN", "starting_structure": "a calculated one from the Open Quantum Materials Database"}, "ground_state": {"method": "r²SCAN", "program": "dft", "energy_above_hull_meV_per_atom": 14, "magnetic_order": "antiferromagnetic"}, "notes_on_the_results": {"notes": ["In this calculation it is a metal.", "All of one atom's couplings add up to: Co +111 meV. In such a sum each counts as positive where it favours this order. The model fades them out between 12 and 24 Å, and each sum is of the faded ones, though the chief couplings are given whole. In the model, parallel spins lie 6.7 meV per spin above this order, with the structure held.", "In the model this order is stable against every small turn, so no spiral, canting or other order lies lower.", "The magnons are from linear spin-wave theory without anisotropy. The higher magnons would be broadened by the electrons' spin flips.", "The response is on a k-mesh of 384 points, with a smearing of 0.1 eV.", "A metal's distant couplings converge slowly. In our test on 142 metals of up to 16 atoms, by the force theorem, a k-mesh 1.5 times as fine, with the couplings faded out by 36 Å, changed the mean-field temperature by a median 1%. It changed those stiffnesses and magnon speeds that we would give as values by a median 3%, and one in ten by over 14%, and it reversed the order's stability against small turns in 9 of the metals."]}, "run_times": {"this_property": ["r²SCAN single point (16 atoms, 5×5×5 k-mesh, spin-polarised, light settings): 26 s on 4 vCPUs (AMD EPYC).", "r²SCAN single point with exchange couplings (16 atoms, 384 k-points, spin-polarised): 9.0 min on 16 vCPUs (Intel Xeon).", "UppASD, classical Heisenberg Monte Carlo temperature scan with the model's ground state and spin waves (2 spins and 502 couplings per cell, supercells of some thousands of spins): 3.9 min on 2 vCPUs (AMD EPYC).", "Together these used 2.6 vCPU-hours."]}}